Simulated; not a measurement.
{"formula": "PbZrCl6", "space_group": "C2/m", "property": "orbital make-up of the electronic states", "method": {"name": "r²SCAN+rVV10, with Löwdin's projections of the states", "program": "our DFT code", "known_error": "In our tests on 61 crystals, our DFT code and VASP agreed within 0.05 eV on a centre and 1 point on a share nine times in ten, but another choice of orbitals often changes a share by 10 to 60% of itself, and typically moves a centre by 0.1 eV, or by 0.3 for an early metal's d and 0.7 for a metal's p."}, "notes": ["Our DFT code projects the states on free atoms' orbitals, made orthogonal by Löwdin's method, and our own script averages over energy, so counts and shares are approximate.", "A shell's centre is the mean energy of the middle 80% of its filled states, over all its element's atoms, and its marks are the means around their 10% and 90% points. Its count includes its share of the bonds, so a formally empty shell has one too.", "Energies are from the valence-band top, and states are counted down to −17 eV. A shell may have gaps between its marks, so its centre is a mean and needn't be a level. Weight in a distant band can pull a mark far out, and the centre too.", "The shares of the highest filled and the lowest empty state are means over any states that are degenerate with them. Those within 0.3 eV can differ, since a flatter band nearby can outweigh that state.", "The rest of the states lies in shells that aren't named, such as most elements' outer s, or in no orbital, as between the atoms. Most metals' empty p shells aren't projected on, so their neighbours' counts and shares take in part of that weight.", "These states are calculated without spin–orbit coupling, which would split Pb 6p.", "The remaining notes are on the crystal's structure and ground state.", "The gap of a halide in r²SCAN+rVV10 is typically 25 to 35% too narrow, by our tests.", "With spin–orbit coupling a gap in r²SCAN+rVV10 is usually too narrow, so it needn't be nearer the real one than the gap without."], "values": {"filled_shells": {"Pb 6s": {"electrons_per_atom": 2.0, "centre_eV": -5.87, "lower_mark_eV": -7.5, "upper_mark_eV": -0.6}, "Pb 6p": {"electrons_per_atom": 1.2, "centre_eV": null, "lower_mark_eV": null, "upper_mark_eV": -1.6}, "Zr 4d": {"electrons_per_atom": 2.4, "centre_eV": null, "lower_mark_eV": null, "upper_mark_eV": -1.6}, "Cl 3p": {"electrons_per_atom": 5.4, "centre_eV": -1.78, "lower_mark_eV": -3.2, "upper_mark_eV": -0.6}}, "shares_within_0.3_eV_of_the_valence_band_top_percent": {"Cl 3p": 80, "Pb 6s": 17, "Zr 4d": 2, "the rest": 1}, "shares_within_0.3_eV_of_the_conduction_band_bottom_percent": {"Zr 4d": 75, "Cl 3p": 14, "Pb 6p": 6, "the rest": 4}, "shares_of_the_highest_filled_state_percent": {"Cl 3p": 80, "Pb 6s": 19, "the rest": 1}, "shares_of_the_lowest_empty_state_percent": {"Zr 4d": 81, "Pb 6p": 9, "Cl 3p": 7, "the rest": 3}}, "structure": {"cell": {"a": 6.787, "b": 10.642, "c": 6.548, "beta": 105.49}, "sites": [["Pb", "2a", 0, 0, 0], ["Zr", "2d", 0, 0.5, 0.5], ["Cl", "4i", 0.2423, 0, 0.7021], ["Cl", "8j", 0.1977, 0.3358, 0.7375]], "relaxed_in": "r²SCAN+rVV10", "starting_structure": "a calculated one from the Alexandria database"}, "ground_state": {"method": "r²SCAN+rVV10", "program": "our DFT code", "energy_above_hull_meV_per_atom": 30, "magnetic_order": "none"}, "notes_on_the_results": {"notes": ["Part of Pb 6p lies far down, among the s bands, which pull its lower mark down to −14.1 eV, and can pull its centre too, which comes out at −4.71 eV, so neither is given as a value.", "Part of Zr 4d lies far down, among the s bands, which pull its lower mark down to −12.3 eV, and can pull its centre too, which comes out at −3.50 eV, so neither is given as a value."]}, "run_times": {"this_property": ["Our DFT code, r²SCAN+rVV10 single point with density of states (8 atoms, 100 k-points, 900-point k-mesh for the density of states): 17 s on 16 vCPUs (Intel Xeon)."]}}